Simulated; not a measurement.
{"title": "On CoCl₂(10-14) with one added CoCl₂ unit, Hacac hands one acac to one Co atom, and leaves with one of the surface's halogen atoms", "sort": "barrier of a ligand exchange", "process": "A model of a step in thermal atomic layer etching. Materials and reagents are varied systematically, so this pair needn't be a known or workable etch.", "equation": "Cl* + Hacac → acac* + HCl", "notation": "A star marks what is bound to the surface. Each gas is the one written molecule, though some would condense or form dimers, as those of Al and Ga do strongly. acac is acetylacetonate.", "surface": "CoCl₂(10-14) with one added CoCl₂ unit. The reacting atom is the added Co. It starts with 4 Cl as neighbours, of which 1 Cl is terminal. Only paths that hand the ligand to that atom were searched. A deeper search found a form 0.15 eV lower in r²SCAN+rVV10, from which no path was sought.", "series": [{"series": "On chlorides, heavier halides and chlorinated surfaces, Hacac hands one acac to a metal atom, and leaves with one of the surface's halogen atoms", "what_changes": "the surface", "here": "CoCl₂(10-14) with one added CoCl₂ unit"}, {"series": "On CoCl₂(10-14) with one added CoCl₂ unit, HL hands one L to one Co atom, and leaves with one of the surface's halogen atoms", "what_changes": "the ligand L", "here": "acac"}], "method": {"slab": "The slab was cut from the crystal, at r²SCAN+rVV10's lattice, as a stoichiometric and nonpolar one whose ending the learned potential PET-MAD chose. Both its sides were relaxed in r²SCAN+rVV10 before its lowest atoms were held. One formula unit was then put on top, in the lowest place that the potential found, as a model of a rough surface. Its ions start in high spin, all parallel. The searches for lower electronic states keep that order, and no Hubbard U is used. For this record DFT relaxed all but the 18 held atoms of the slab's 75 (Co₂₅Cl₅₀), in a periodic cell of 12.70 by 12.70 Å at 67° (1.49 nm²) that is 27.5 Å high.", "dft": "Plane-wave PAW DFT, with a cutoff of 540 eV (around which the plane waves fade out), the Γ point alone, Gaussian smearing of 0.02 eV and a dipole correction. Each gas is one molecule in a box, at the same cutoff. Structures were converged on r²SCAN+rVV10's own forces, to 0.03 eV/Å unless a doubt says otherwise, by our optimiser, in which a learned potential only chooses the next point. Each energy is then a single point with a search for lower electronic states, magnetic ones included. The values in HSE06-D3(BJ), rev-vdW-DF2 and RPBE are such single points on r²SCAN+rVV10's structures, and not those methods' own minima or saddles. RPBE has no dispersion term, so can put a state that dispersion binds, as it does a large adsorbed molecule, far too high.", "search": "Paths were searched with the potential PET-MAD (PET-MAD-S 1.6, learned from r²SCAN without spin), with D3(BJ) added. From 30 choices of reacting atoms it relaxed 288 poses with the bonds half made, tried to climb from 41 of them to saddles, and drove the bonds from 20 other starts, and found 23 paths, repeats included. The choices were of these sorts: H goes to a terminal Cl of the same Co atom; H goes to a bridging Cl of the same Co atom; H goes to a bridging Cl that isn't bonded to that Co atom. 3 of the lowest paths were then tried in DFT. The record gives one that runs downhill from the gas if there is one, and otherwise the lowest, preferring those without side reactions. Each saddle has a negative curvature in DFT, and was followed down on both sides. A lower path, or another reaction altogether, may exist. Any barrier between the gas and the path's start wasn't searched for in DFT. Where a path's products lie above its saddle, it was ranked mostly by their energy in the potential. That potential was shown Mg in place of Co, and Zn for the reacting atom. The potential also searched for deeper bound states, from about 30 starts in which the ligand had already passed. In r²SCAN+rVV10, none had a rise to the products over 0.1 eV above the path's largest.", "zero_point_terms": "They are harmonic, from the vibrations of 20 atoms at and around the reacting bonds, with all the others held.", "warnings": "The optimiser's points go through the program's interface for dynamics, which can warn of a trajectory's energy whenever the search jumps to an unrelated structure. A real change of electronic state at a given structure shows against its single point, and is then listed as a doubt."}, "known_errors": ["This sort missed our check against the temperatures at which chlorosilanes begin to exchange Cl for F on fluoride powders, which tests only an order. Over 14 cases, the path's highest point over the free reagent in r²SCAN+rVV10 put 16 of 22 like pairs (73%) in the measured order, where the mark was 75% and chance gives 50%. No other reagent or sort of surface was tested. Si(CH₃)₄, which doesn't react, lay above SiCl₄ on 5 of the 5 fluorides that have both values, where the mark was 5 of 6. No single step's measured barrier was found.", "A search with twice the effort and another seed led DFT to a highest saddle or a product over 0.1 eV lower in 8 of 28 repeated cases (by up to 1.19 eV), and to another sort of outcome in 3. On bare oxides alone, it found a lower one in 4 of 7. A finer k-mesh changed 14 cases' energies by 0.003 eV on average (0.4% of their mean size), and by at most 0.01.", "Molecules and crystals passed our check of the changes between like cases, against measured or tabulated enthalpies, which include the vibrations that these energies lack. r²SCAN+rVV10's mean errors, with their shares of the enthalpies' mean size, were 0.17 eV (5%) for 19 sublimations of halides, 0.10 eV (9%) for 13 gaseous dimers and adducts, 0.31 eV (33%) for 9 gas reactions that each exchange two to four F for Cl (half of it from InF₃ alone) and 0.33 eV (35%) for 4 reactions that form gaseous acetylacetonates. In the first two groups its values mostly lie above the enthalpies. On r²SCAN+rVV10's structures the four shares were 4, 8, 50 and 52% in HSE06-D3(BJ); 11, 10, 39 and 46% in rev-vdW-DF2; 43, 42, 41 and 53% in RPBE; 4, 5, 35 and 24% in ωB97M-V.", "Energies are electronic ones, extrapolated to no smearing, with no zero-point, thermal or entropy terms and no spin–orbit coupling. They hold for this slab and coverage, and the slab's size wasn't varied for this case."], "doubts": ["Some of these results are doubtful; see the notes after them."], "reacting_bonds": {"site_and_mechanism": "H goes to a terminal Cl of the same Co atom", "bonds_to_form": ["O83–Co73", "H76–Cl75"], "bonds_to_break": ["H76–O83"], "bonds_free_to_break_or_stay": ["Cl75–Co73"]}, "outcome": "Two saddles were found on the path. The step's largest rise is from the adsorbed complex to the products apart.", "values": [{"quantity": "barrier", "definition": "The energy of saddle 2 less that of the adsorbed complex. It's the path's largest rise from a minimum to a later saddle. The path itself starts 0.46 eV above the latter, and no barrier between those two was calculated.", "eV": {"r²SCAN+rVV10": 0.72, "HSE06-D3(BJ)": 0.78, "rev-vdW-DF2": 0.83, "RPBE": 0.81}, "agreement": "The slab's 3 methods with dispersion span 0.11 eV, or 15% of r²SCAN+rVV10's value.", "zero_point_term_to_add_eV": {"r²SCAN+rVV10": -0.16}}, {"quantity": "saddle's energy from the gas", "definition": "The energy of saddle 2 less that of the reactants apart. It's negative where the saddle lies below the gas's level.", "eV": {"r²SCAN+rVV10": -0.83, "HSE06-D3(BJ)": -0.67, "rev-vdW-DF2": -0.47, "RPBE": 0.39}, "agreement": "The slab's 3 methods with dispersion agree on the sign, and span 0.36 eV, or 43% of r²SCAN+rVV10's value. RPBE, without dispersion, has the opposite sign to r²SCAN+rVV10.", "zero_point_term_to_add_eV": {"r²SCAN+rVV10": -0.09}}, {"quantity": "reverse barrier", "definition": "The energy of saddle 2 less that of the path's end. It's the largest such rise on the way back from the path's end.", "eV": {"r²SCAN+rVV10": 0.26, "HSE06-D3(BJ)": 0.26, "rev-vdW-DF2": 0.35, "RPBE": 0.39}, "agreement": "The slab's 3 methods with dispersion span 0.09 eV, or 35% of r²SCAN+rVV10's value.", "zero_point_term_to_add_eV": {"r²SCAN+rVV10": -0.05}}, {"quantity": "largest rise", "definition": "Each method's own largest rise from one state to a later one, between the reactants and the products, among the states that it calculated. In r²SCAN+rVV10 it's from the adsorbed complex to the products apart.", "eV": {"r²SCAN+rVV10": 0.77, "HSE06-D3(BJ)": 0.84, "rev-vdW-DF2": 0.83, "RPBE": 0.81}, "agreement": "The slab's 3 methods with dispersion span 0.07 eV, or 9% of r²SCAN+rVV10's value.", "zero_point_term_to_add_eV": {"r²SCAN+rVV10": -0.16}}, {"quantity": "adsorption energy", "definition": "The energy of the adsorbed complex less that of the reactants apart. It's negative where the gas binds, before it reacts. Only places near the reacting sites were searched.", "eV": {"r²SCAN+rVV10": -1.55, "HSE06-D3(BJ)": -1.45, "rev-vdW-DF2": -1.29, "RPBE": -0.42}, "agreement": "The slab's 3 methods with dispersion agree on the sign, and span 0.26 eV, or 17% of r²SCAN+rVV10's value. RPBE, without dispersion, has the same sign as r²SCAN+rVV10.", "zero_point_term_to_add_eV": {"r²SCAN+rVV10": 0.08}}, {"quantity": "reaction energy", "definition": "The energy of the products apart less that of the reactants apart. It's negative where the step releases energy. The surface after was relaxed from this path's end, and may not be in its lowest form.", "eV": {"r²SCAN+rVV10": -0.78, "HSE06-D3(BJ)": -0.61, "rev-vdW-DF2": -0.54, "RPBE": -0.07}, "agreement": "The slab's 3 methods with dispersion agree on the sign, and span 0.24 eV, or 31% of r²SCAN+rVV10's value. RPBE, without dispersion, has the same sign as r²SCAN+rVV10.", "zero_point_term_to_add_eV": {"r²SCAN+rVV10": -0.08}}, {"quantity": "reaction energy before anything leaves", "definition": "The energy of the path's end less that of the reactants apart.", "eV": {"r²SCAN+rVV10": -1.09, "HSE06-D3(BJ)": -0.92, "rev-vdW-DF2": -0.81, "RPBE": 0.0}, "agreement": "The slab's 3 methods with dispersion agree on the sign, and span 0.28 eV, or 26% of r²SCAN+rVV10's value.", "zero_point_term_to_add_eV": {"r²SCAN+rVV10": -0.03}}, {"quantity": "desorption energy of what leaves", "definition": "The energy of the products apart less that of the path's end. It includes the surface's relaxation afterwards, and no barrier to it was searched for.", "eV": {"r²SCAN+rVV10": 0.31, "HSE06-D3(BJ)": 0.31, "rev-vdW-DF2": 0.27, "RPBE": -0.06}, "agreement": "The slab's 3 methods with dispersion agree on the sign, and span 0.04 eV, or 13% of r²SCAN+rVV10's value. RPBE, without dispersion, has the opposite sign to r²SCAN+rVV10.", "zero_point_term_to_add_eV": {"r²SCAN+rVV10": -0.05}}, {"quantity": "reaction energy once the surface has settled", "definition": "The same equation's energy, with the surface after in the lowest form that a separate search found for the ligand on that atom. It was relaxed by DFT, at a cutoff of 570 eV throughout, and no path to it was calculated. This record's doubts don't cover that form. It counts from the lower form of the starting surface, and not from the path's own. In that form the metal atom has moved by 1.3 Å, and the value includes that. Any moves count from a rebuilt surface, 0.15 eV below the prepared one in r²SCAN+rVV10, in which the Co atom has moved 2.9 Å and has 4 Cl as neighbours.", "eV": {"r²SCAN+rVV10": -0.63, "rev-vdW-DF2": -0.37, "RPBE": -0.03, "ωB97M-V": -0.85}, "agreement": "The slab's 3 methods with dispersion agree on the sign, and span 0.48 eV, or 76% of r²SCAN+rVV10's value."}], "rate_constants": {"about": "log₁₀ of rates in s⁻¹ over one saddle at one site, by harmonic transition-state theory. Each takes its method's energies, and r²SCAN+rVV10's quantum vibrations of the atoms that the zero-point terms cover, with those under 50 cm⁻¹ raised to that. The spread is that of the methods with dispersion. It isn't the whole error, since tunnelling, other paths, anharmonic motion and the other atoms' entropy are left out. None is given where a barrier is too low for the theory, or from a molecule that the method binds by under 3kT. They haven't been checked against measurements, and aren't rates of growth or etching.", "tables": [{"of": "From the gas over saddle 2. It's for a free site and an ideal gas at 1 Torr, and holds while adsorbed molecules mostly desorb again. None is given where they would mostly fill the site.", "rates": [{"celsius": 250, "log10_per_second": {"r²SCAN+rVV10": null, "HSE06-D3(BJ)": null, "rev-vdW-DF2": 3.8, "RPBE": -4.4}}, {"celsius": 350, "log10_per_second": {"r²SCAN+rVV10": null, "HSE06-D3(BJ)": null, "rev-vdW-DF2": 3.1, "RPBE": -3.8}}]}, {"of": "From the adsorbed complex over saddle 2. The molecule can desorb instead, so this doesn't rank gases by how readily they react.", "rates": [{"celsius": 150, "log10_per_second": {"r²SCAN+rVV10": 5.5, "HSE06-D3(BJ)": 4.8, "rev-vdW-DF2": 4.2, "RPBE": 4.5}, "spread_in_decades": 1.3}, {"celsius": 250, "log10_per_second": {"r²SCAN+rVV10": 6.8, "HSE06-D3(BJ)": 6.2, "rev-vdW-DF2": 5.8, "RPBE": 6.0}, "spread_in_decades": 1.0}, {"celsius": 350, "log10_per_second": {"r²SCAN+rVV10": 7.7, "HSE06-D3(BJ)": 7.2, "rev-vdW-DF2": 6.8, "RPBE": 7.0}, "spread_in_decades": 0.9}]}, {"of": "Backwards from the path's end over saddle 2. The molecule can desorb instead, so this doesn't rank gases by how readily they react.", "rates": [{"celsius": 150, "log10_per_second": {"r²SCAN+rVV10": 9.2, "HSE06-D3(BJ)": 9.3, "rev-vdW-DF2": 8.2, "RPBE": null}, "spread_in_decades": 1.1}, {"celsius": 250, "log10_per_second": {"r²SCAN+rVV10": 9.7, "HSE06-D3(BJ)": 9.7, "rev-vdW-DF2": 8.8, "RPBE": null}, "spread_in_decades": 0.9}, {"celsius": 350, "log10_per_second": {"r²SCAN+rVV10": 10.0, "HSE06-D3(BJ)": 10.0, "rev-vdW-DF2": 9.3, "RPBE": null}, "spread_in_decades": 0.7}]}]}, "notes": ["HSE06-D3(BJ)'s values are less sure, since the program warned of the surface before the step, saddle 1, saddle 2, the path's end, the adsorbed complex and the surface after the step (dispersion reference change)."], "states": {"about": "All of these are r²SCAN+rVV10's, unless a key names another method. An atom's number is its place in the cell, and a bonded neighbour is any atom within about 1.3 times the sum of the covalent radii, which at a saddle can be a mere contact. Energies count from the surface before the step, with any arriving gas far away. An imaginary wavenumber is from DFT's curvature along a direction that the optimiser's model gave, so its size is a lower limit. Stiff vibrations are the harmonic ones above 1300 cm⁻¹, of the atoms around the reacting bonds alone. Atoms' moments are Hirshfeld's. A slab's gap and edges are those of the whole thin slab at its k-points, surface states and underside included, so they aren't the material's own. Where a molecule has no bound empty level, its LUMO is a state of its box. The dipole is the whole cell's, and is positive where its positive end is on top.", "in_order": [{"state": "the surface before the step", "is": "a minimum", "lengths_Å": {"Cl75–Co73": 2.13}, "bonded_neighbours_Å": {"Co73": "Cl75 2.13, Cl74 2.26, Cl62 2.40, Cl63 2.40", "Cl75": "Co73 2.13"}, "bader_charges_e": {"Co73": 1.16, "Cl75": -0.6}, "moments_muB": {"cell": 75.0, "Co73": 2.59}, "gap_eV": {"r²SCAN+rVV10": 0.86, "HSE06-D3(BJ)": 3.41}, "band_edges_from_the_vacuum_eV": {"r²SCAN+rVV10": {"highest_filled": -6.52, "lowest_empty": -5.66}, "HSE06-D3(BJ)": {"highest_filled": -7.76, "lowest_empty": -4.35}}, "dipole_e_Å": -0.44}, {"state": "the arriving gas", "is": "a molecule of C₅H₈O₂", "lengths_Å": {"H76–O83": 1.03}, "bonded_neighbours_Å": {"H76": "O83 1.03", "O83": "H76 1.03, C81 1.31"}, "bader_charges_e": {"H76": 0.64, "O83": -1.2}, "homo_lumo_gap_eV": {"r²SCAN+rVV10": 4.08, "HSE06-D3(BJ)": 4.96}}, {"state": "the adsorbed complex", "is": "a minimum off the path, the lowest that was found with the gas whole, which may lie at another site", "energy_eV": -1.55, "lengths_Å": {"H76–O83": 0.99, "O77–Co73": 2.0, "O77–Co10": 2.66}, "bonded_neighbours_Å": {"Co10": "Cl61 2.33, Cl58 2.37, Cl62 2.38, Cl60 2.44, Cl59 2.47", "Co73": "O77 2.00, Cl75 2.15, Cl74 2.26, Cl62 2.33", "H76": "O83 0.99", "O77": "C78 1.29, Co73 2.00", "O83": "H76 0.99, C81 1.31"}, "bader_charges_e": {"Co10": 1.22, "Co73": 1.21, "H76": 0.64, "O77": -1.25, "O83": -1.17, "sum over the atoms from the gas": 0.08}, "moments_muB": {"cell": 75.0, "Co73": 2.6}, "gap_eV": {"r²SCAN+rVV10": 0.91, "HSE06-D3(BJ)": 3.5}, "dipole_e_Å": 0.25, "other_bonds_since_the_reactants": "Co73–O77 formed, and Cl63–Co73 parted"}, {"state": "the path's start", "is": "a minimum", "energy_eV": -1.09, "lengths_Å": {"O83–Co73": 2.95, "H76–Cl75": 2.53, "H76–O83": 0.97, "Cl75–Co73": 2.18}, "other_bonds_since_the_reactants": "Co17–O77 and Co73–O77 formed, and Cl62–Co73 parted"}, {"state": "saddle 1", "is": "a saddle", "energy_eV": -1.06, "lengths_Å": {"O83–Co73": 2.5, "H76–Cl75": 2.25, "H76–O83": 0.98, "Cl75–Co73": 2.2}, "angles_deg": {"H76–O83–Co73": 90, "Cl75–Co73–O83": 75, "O83–H76–Cl75": 120, "Co73–Cl75–H76": 74}, "imaginary_wavenumber_per_cm": 75, "bonded_neighbours_Å": {"Co73": "O77 2.15, Cl75 2.20, Cl74 2.26, Cl63 2.30", "Cl75": "Co73 2.20", "H76": "O83 0.98", "O83": "H76 0.98, C81 1.33"}, "bader_charges_e": {"Co73": 1.23, "Cl75": -0.65, "H76": 0.63, "O83": -1.18}, "moments_muB": {"cell": 75.0, "Co73": 2.61}, "gap_eV": {"r²SCAN+rVV10": 1.44, "HSE06-D3(BJ)": 3.41}, "dipole_e_Å": 1.1, "other_bonds_since_the_reactants": "Co17–O77 and Co73–O77 formed, and Cl62–Co73 parted"}, {"state": "intermediate 1", "is": "a minimum", "energy_eV": -1.12, "lengths_Å": {"O83–Co73": 2.15, "H76–Cl75": 2.23, "H76–O83": 0.98, "Cl75–Co73": 2.21}, "other_bonds_since_the_reactants": "Co17–O77 formed, and Cl62–Co73 parted"}, {"state": "saddle 2", "is": "a saddle", "energy_eV": -0.83, "lengths_Å": {"O83–Co73": 2.0, "H76–Cl75": 1.49, "H76–O83": 1.3, "Cl75–Co73": 2.43}, "angles_deg": {"H76–O83–Co73": 82, "Cl75–Co73–O83": 72, "O83–H76–Cl75": 142, "Co73–Cl75–H76": 64}, "imaginary_wavenumber_per_cm": 571, "bonded_neighbours_Å": {"Co73": "O83 2.00, O77 2.16, Cl74 2.27, Cl63 2.27, Cl75 2.43", "Cl75": "H76 1.49, Co73 2.43", "H76": "Cl75 1.49", "O83": "C81 1.31, Co73 2.00"}, "bader_charges_e": {"Co73": 1.27, "Cl75": -0.54, "H76": 0.51, "O83": -1.21}, "moments_muB": {"cell": 75.0, "Co73": 2.61}, "gap_eV": {"r²SCAN+rVV10": 1.51, "HSE06-D3(BJ)": 3.71}, "dipole_e_Å": 1.06, "other_bonds_since_the_reactants": "Co17–O77 and Co73–O77 formed, and Cl62–Co73 parted"}, {"state": "the path's end", "is": "a minimum", "energy_eV": -1.09, "lengths_Å": {"O83–Co73": 1.91, "H76–Cl75": 1.29, "H76–O83": 1.91, "Cl75–Co73": 3.47}, "bonded_neighbours_Å": {"Co73": "O83 1.91, O77 1.95, Cl74 2.22, Cl63 2.27", "Cl75": "H76 1.29", "H76": "Cl75 1.29", "O83": "C81 1.28, Co73 1.91"}, "bader_charges_e": {"Co73": 1.27, "Cl75": -0.36, "H76": 0.35, "O83": -1.22}, "moments_muB": {"cell": 75.0, "Co73": 2.6}, "gap_eV": {"r²SCAN+rVV10": 1.43, "HSE06-D3(BJ)": 3.87}, "dipole_e_Å": 0.86, "other_bonds_since_the_reactants": "Co17–O77 and Co73–O77 formed, and Cl62–Co73 parted"}, {"state": "the surface after the step", "is": "a minimum", "lengths_Å": {"O83–Co73": 1.89}, "bonded_neighbours_Å": {"Co73": "O83 1.89, O77 1.94, Cl74 2.22, Cl63 2.28", "O83": "C81 1.27, Co73 1.89"}, "bader_charges_e": {"Co73": 1.27, "O83": -1.2}, "moments_muB": {"cell": 75.0, "Co73": 2.6}, "gap_eV": {"r²SCAN+rVV10": 1.31, "HSE06-D3(BJ)": 3.88}, "band_edges_from_the_vacuum_eV": {"r²SCAN+rVV10": {"highest_filled": -5.46, "lowest_empty": -4.15}, "HSE06-D3(BJ)": {"highest_filled": -6.66, "lowest_empty": -2.78}}, "dipole_e_Å": 0.81, "other_bonds_since_the_reactants": "Co17–O77 and Co73–O77 formed, and Cl62–Co73 parted"}, {"state": "the leaving gas", "is": "a molecule of HCl", "lengths_Å": {"H76–Cl75": 1.28}, "stiff_vibrations_per_cm": [2971], "bonded_neighbours_Å": {"Cl75": "H76 1.28", "H76": "Cl75 1.28"}, "bader_charges_e": {"Cl75": -0.29, "H76": 0.29}, "homo_lumo_gap_eV": {"r²SCAN+rVV10": 7.77, "HSE06-D3(BJ)": 8.29}}]}, "structures": {"about": "Positions in Å of the reacting groups and the atoms that hold them, with the vacuum along +z. The minima and saddles are r²SCAN+rVV10's. The slab is periodic in its plane, so two bonded atoms may be printed a cell apart.", "the path's start": "Co17 6.73 -3.88 13.83; Cl63 7.26 -1.49 13.91; Co73 7.40 -1.80 16.18; Cl74 9.64 -2.01 16.32; Cl75 6.55 -0.32 17.56; H76 4.59 -1.93 17.69; O77 6.92 -3.79 15.95; C78 7.01 -4.64 16.89; C79 7.74 -5.92 16.67; C80 6.46 -4.38 18.18; C81 5.53 -3.40 18.44; C82 5.16 -2.98 19.81; O83 4.92 -2.81 17.44; H84 8.45 -5.83 15.85; H85 7.01 -6.70 16.39; H86 8.23 -6.24 17.58; H87 6.79 -4.99 19.00; H88 5.46 -1.94 19.94; H89 5.66 -3.58 20.57; H90 4.08 -3.04 19.95", "saddle 1": "Co17 6.73 -3.87 13.82; Cl63 7.26 -1.48 13.87; Co73 7.36 -1.63 16.16; Cl74 9.59 -2.00 16.32; Cl75 6.72 0.16 17.29; H76 5.20 -1.44 17.75; O77 6.95 -3.73 15.92; C78 7.03 -4.56 16.88; C79 7.67 -5.88 16.67; C80 6.55 -4.23 18.18; C81 5.81 -3.12 18.47; C82 5.45 -2.69 19.84; O83 5.36 -2.36 17.47; H84 8.35 -5.87 15.82; H85 6.90 -6.63 16.47; H86 8.20 -6.20 17.57; H87 6.80 -4.89 19.00; H88 5.87 -1.69 20.02; H89 5.83 -3.37 20.59; H90 4.36 -2.61 19.94", "saddle 2": "Co17 6.74 -3.89 13.87; Cl63 7.26 -1.48 13.84; Co73 7.44 -1.52 16.10; Cl74 9.66 -1.95 16.31; Cl75 7.08 0.70 17.03; H76 6.55 -0.44 17.83; O77 6.99 -3.63 15.94; C78 7.15 -4.39 16.95; C79 7.51 -5.82 16.74; C80 6.98 -3.93 18.28; C81 6.58 -2.67 18.66; C82 6.36 -2.28 20.08; O83 6.36 -1.73 17.77; H84 8.23 -5.91 15.92; H85 6.62 -6.38 16.44; H86 7.91 -6.27 17.64; H87 7.14 -4.65 19.07; H88 7.02 -1.45 20.34; H89 6.54 -3.11 20.76; H90 5.33 -1.92 20.20", "the path's end": "Co17 6.69 -3.91 13.89; Cl63 7.27 -1.47 13.93; Co73 7.57 -1.95 16.12; Cl74 9.78 -1.91 16.33; Cl75 7.61 1.47 16.66; H76 6.93 0.57 17.30; O77 6.78 -3.73 16.06; C78 6.02 -4.18 17.01; C79 5.65 -5.62 16.95; C80 5.54 -3.39 18.05; C81 5.72 -2.01 18.24; C82 4.98 -1.31 19.33; O83 6.47 -1.27 17.52; H84 6.48 -6.22 16.58; H85 4.82 -5.75 16.25; H86 5.32 -5.98 17.92; H87 4.90 -3.89 18.76; H88 5.69 -0.73 19.93; H89 4.43 -2.00 19.97; H90 4.28 -0.60 18.89"}, "notes_on_the_results": {"doubts": ["The path's start lies 0.46 eV above the adsorbed complex. No path up to it was converged, so a higher saddle may lie there."]}, "run_times": ["search for a molecule's low forms with the learned potential OrbMol-v2, 2 runs (2 to 15 atoms): 9 to 105 s each on 8 vCPUs (AMD EPYC).", "search for the step's paths with the learned potential PET-MAD and D3(BJ) (90 atoms): 2,563 s on 16 vCPUs (Intel Xeon).", "r²SCAN+rVV10 relaxation, with the learned potential PET-MAD choosing the steps, 14 runs (75 to 90 atoms): 327 to 2,156 s each on 16 vCPUs (AMD EPYC, AMD EPYC 9755, Intel Xeon).", "r²SCAN+rVV10 single point, with a search for lower electronic states, 19 runs (75 to 90 atoms): 315 to 1,343 s each on 16 vCPUs (AMD EPYC, AMD EPYC 9755, Intel Xeon, Intel Xeon 6975P-C).", "r²SCAN+rVV10 relaxation of a molecule in the DFT code, with the learned potential PET-MAD choosing the steps, 3 runs (2 to 15 atoms): 10 to 26 s each on 8 vCPUs (AMD EPYC, AMD EPYC 9755).", "r²SCAN+rVV10 single point of a molecule in the DFT code, with a search for lower electronic states, 5 runs (2 to 15 atoms): 13 to 48 s each on 8 vCPUs (AMD EPYC, AMD EPYC 9755).", "r²SCAN+rVV10 search for saddles and their ends in the DFT code, with the learned potential PET-MAD choosing the steps (90 atoms): 8,095 s on 16 vCPUs (AMD EPYC).", "rev-vdW-DF2 single point of a molecule in the DFT code, with a search for lower electronic states, 4 runs (2 to 15 atoms): 12 to 30 s each on 8 vCPUs (AMD EPYC).", "RPBE single point of a molecule in the DFT code, with a search for lower electronic states, 4 runs (2 to 15 atoms): 9 to 18 s each on 8 vCPUs (AMD EPYC).", "HSE06-D3(BJ) single point of a molecule in the DFT code, with a search for lower electronic states, 3 runs (2 to 15 atoms): 10 to 35 s each on 8 vCPUs (AMD EPYC).", "rev-vdW-DF2 single point, with a search for lower electronic states, 3 runs (75 to 88 atoms): 196 to 640 s each on 16 vCPUs (AMD EPYC, AMD EPYC 9755).", "RPBE single point, with a search for lower electronic states, 3 runs (75 to 88 atoms): 124 to 450 s each on 16 vCPUs (AMD EPYC, AMD EPYC 9755).", "HSE06-D3(BJ) single point, with a search for lower electronic states, 2 runs (75 atoms): 46 to 52 s each on one H100.", "rev-vdW-DF2 single points on 5 structures in the DFT code, with a search for lower electronic states (90 atoms): 1,624 s on 16 vCPUs (Intel Xeon).", "RPBE single points on 5 structures in the DFT code, with a search for lower electronic states (90 atoms): 1,521 s on 16 vCPUs (AMD EPYC 9755).", "HSE06-D3(BJ) single points on 5 structures in the DFT code, with a search for lower electronic states (90 atoms): 245 s on one H100.", "r²SCAN+rVV10 force constants by finite differences in the DFT code, 6 runs (75 to 90 atoms): 897 to 5,303 s each on 16 vCPUs (AMD EPYC, Intel Xeon, Intel Xeon 6975P-C).", "r²SCAN+rVV10 force constants by finite differences in the DFT code, 2 runs (2 to 15 atoms): 23 to 379 s each on 8 vCPUs (AMD EPYC).", "search for bound states with the learned potential PET-MAD and D3(BJ) (90 atoms): 176 s on 16 vCPUs (Intel Xeon).", "search for low forms with the learned potential PET-MAD and D3(BJ), 3 runs (72 to 88 atoms): 674 to 1,174 s each on 16 vCPUs (AMD EPYC, Intel Xeon).", "search for low forms with the learned potential PET-MAD and D3(BJ) (75 atoms): 936 s on 32 vCPUs (AMD EPYC).", "ωB97M-V single point, with a search for lower electronic states (75 atoms): 149 s on one H100.", "anneals by molecular dynamics, and relaxations with a learned potential, and not DFT (88 atoms): 88 s on one shared H100.", "HSE06-D3(BJ) single point, with a search for lower electronic states (88 atoms): 46 s on one H200.", "ωB97M-V single point, with a search for lower electronic states (88 atoms): 142 s on one H200.", "r²SCAN+rVV10 relaxation of a molecule in the DFT code, with the learned potential OrbMol-v2 choosing the steps, 2 runs (2 to 15 atoms): 13 to 28 s each on 16 vCPUs (AMD EPYC).", "HSE06-D3(BJ) single point of a molecule in the DFT code, with a search for lower electronic states (15 atoms): 13 s on one H200.", "ωB97M-V single point of a molecule in the DFT code, with a search for lower electronic states (15 atoms): 21 s on one H200.", "ωB97M-V single point of a molecule in the DFT code, with a search for lower electronic states (2 atoms): 60 s on 8 vCPUs (AMD EPYC)."]}